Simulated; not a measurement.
{"formula": "C15H13ClN2O2S", "space_group": "P-1", "property": "effective masses", "method": {"name": "r²SCAN+rVV10 without spin–orbit coupling or phonons, as the bare bands' conductivity masses, averaged over each edge's carriers at 300 K", "program": "The DFT code and BoltzTraP2 26.3.1"}, "notes": ["A carrier's mass is the harmonic mean over directions.", "The distance to the next band is the least at one k-point, among the states within 0.1 eV of the edge.", "A density-of-states mass gives the effective density of states at 300 K, and can lie under the conductivity mass where a band isn't parabolic.", "Values are capped at 50 mₑ. A heavier mass is only rough, and the interpolation's noise can make it far too light.", "Coordinates of k are in the reciprocal axes of the conventional cell.", "The remaining notes are on the crystal's structure and ground state.", "In a crystal of molecules, the gap in r²SCAN+rVV10 was typically 35 to 45% narrower than by G₀W₀ in our tests."], "values": {"electron_mass_mₑ": 7.1, "electron_masses_by_direction_mₑ": {"at 6° from the normal to the bc plane": 3.3, "at 8° from c": 11, "at 7° from the normal to the ac plane": 32}, "electron_density_of_states_mass_mₑ": 5.2, "effective_density_of_conduction_states_at_300_K_per_cm3": 3e+20, "conduction_bottom_at": "zone-boundary point k = (0.5, 0, −0.5)", "distance_to_the_next_conduction_band_eV": 0.15, "hole_mass_mₑ": 5.0, "hole_masses_by_direction_mₑ": {"along a": 1.9, "at 5° from c": 14, "at 3° from the normal to the ac plane": "over 50"}, "hole_density_of_states_mass_mₑ": 5.9, "effective_density_of_valence_states_at_300_K_per_cm3": 3.6e+20, "valence_top_at": "Γ", "distance_to_the_next_valence_band_eV": 0.0}, "structure": {"cell": {"a": 6.081, "b": 9.97, "c": 11.435, "alpha": 93.91, "beta": 93.88, "gamma": 93.91}, "sites": [["C", "2i", 0.0003, 0.3663, 0.3024], ["C", "2i", 0.001, 0.6531, 0.095], ["C", "2i", 0.0222, 0.7863, 0.2815], ["C", "2i", 0.0585, 0.8861, 0.8179], ["C", "2i", 0.0874, 0.3122, 0.7986], ["C", "2i", 0.1236, 0.2, 0.1644], ["C", "2i", 0.1565, 0.3284, 0.2242], ["C", "2i", 0.1807, 0.7197, 0.6788], ["C", "2i", 0.2041, 0.7128, 0.0706], ["C", "2i", 0.2104, 0.8461, 0.7394], ["C", "2i", 0.2246, 0.8461, 0.2544], ["C", "2i", 0.2447, 0.9888, 0.4296], ["C", "2i", 0.318, 0.8081, 0.1502], ["C", "2i", 0.3467, 0.4242, 0.205], ["C", "2i", 0.3877, 0.405, 0.6821], ["H", "2i", 0.0198, 0.4657, 0.3484], ["H", "2i", 0.0503, 0.1862, 0.6378], ["H", "2i", 0.0921, 0.419, 0.9679], ["H", "2i", 0.0786, 0.9844, 0.8653], ["H", "2i", 0.0845, 0.0281, 0.4081], ["H", "2i", 0.2246, 0.9068, 0.4879], ["H", "2i", 0.2762, 0.6839, -0.0108], ["H", "2i", 0.2967, 0.6883, 0.6161], ["H", "2i", 0.3515, 0.9145, 0.7258], ["H", "2i", 0.3561, 0.0698, 0.4729], ["H", "2i", 0.3705, 0.4806, 0.3828], ["H", "2i", 0.3649, 0.4378, 0.8533], ["H", "2i", 0.4776, 0.8549, 0.1334], ["O", "2i", 0.3418, 0.9443, 0.3256], ["O", "2i", 0.4256, 0.4325, 0.1096], ["N", "2i", 0.2894, 0.3823, 0.7807], ["N", "2i", 0.4265, 0.5045, 0.304], ["S", "2i", 0.3069, 0.341, 0.5452], ["Cl", "2i", 0.3107, 0.1398, 0.0699]], "relaxed_in": "r²SCAN+rVV10", "starting_structure": "a measured one from the Crystallography Open Database"}, "ground_state": {"method": "r²SCAN+rVV10", "program": "dft", "energy_above_hull_meV_per_atom": 250, "magnetic_order": "none"}, "notes_on_the_results": {"notes": ["Holes, whose edge lies at Γ: 1.93 mₑ along a, 13.9 at 5° from c and 110 at 3° from the normal to the ac plane, with a harmonic mean of 5.01. Their density-of-states mass, with all bands and valleys, is 5.88 mₑ. At the edge's own wavevector, the next band lies 0.06 eV lower. Among the states within 0.1 eV of the edge, that vertical distance falls to zero."], "on_the_method": {"known_error": "We have no test on crystals of molecules or on bands as narrow as its electrons' and holes', whose masses depend strongly on the functional, and whose real carriers often hop as small polarons."}}, "run_times": {"this_property": ["r²SCAN+rVV10 single point with band energies, 5 runs (68 atoms, 16 k-points): from 20 s (bands at 20 k-points) to 91 s (bands at 320 k-points) on 16 vCPUs, summing to 3.6 min.", "BoltzTraP2, band interpolation and Boltzmann transport (68 atoms, 5 bands, 313 irreducible k-points): 3 s on 4 vCPUs (Intel Xeon).", "Together these used 58 vCPU-minutes."]}}